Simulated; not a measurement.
{"formula": "Cu2ZnSnSe4", "space_group": "I-42m", "property": "point defect", "of": {"defect": "Zn on Sn's site"}, "method": {"name": "HSE06 supercell at one k-point, with the atoms held where r²SCAN left them after a search in PBEsol, and corrected for its size", "program": "VASP 6.6.1, with our DFT code for the band gap and the permittivities, our DFT code for the step to the valence-band top, and pydefect 0.10.1 for the correction", "known_error": "This sort of defect wasn't checked systematically, but donors' levels deeper than 0.1 eV were 0.3 eV from measured ones on average, and anion vacancies' 0.5 eV; those tests had no host whose gap r²SCAN closes. Any check of this hybrid's levels against measurement, here or in the notes, used r²SCAN's step from the supercell's highest filled level to the valence-band top. None was repeated with the hybrid's own step, which is used here. That step is calculated in our DFT code, and is taken to be the same in VASP."}, "notes": ["Charges from 0 to −2 were calculated, in a supercell of 48 atoms whose images lie 10.7 Å apart. There, at one mean-value k-point, away from Γ, VASP relaxed six defect structures with PBEsol, and then, with r²SCAN, the best at each charge that the defect held. A relaxation stops, often at its first step in the second functional, once it is predicted to gain under 4 meV more in the first or 8 meV in the second, and that gain is counted. One that runs out of steps may have up to 50 meV left. The size correction (after Kumagai and Oba) uses a static permittivity of 10.5 to 11.1 by axis, from our DFT code's perturbation theory with r²SCAN. That functional gives this crystal next to no gap, so the permittivity is a rough one, from a coarse k-mesh that avoids the points of high symmetry, and with the response to a field in HSE06.", "Only the nearest neighbours are listed, so longer bonds may be left out.", "The values leave out spin–orbit coupling.", "The remaining notes are on the crystal's structure and ground state.", "r²SCAN puts Cu's and Ag's filled d levels too high, so such a compound's gap is typically 0.6 to 1.1 eV too narrow, and can close."], "caution": "Some of these results are doubtful; see the notes after them.", "values": {"host_band_gap_eV": 0.61, "stable_charges": [0, -1, -2], "further_charges_may_be_stable": true, "transition_levels": [{"charges": "0/-1", "above_valence_band_eV": null, "below_conduction_band_eV": null}, {"charges": "-1/-2", "above_valence_band_eV": null, "below_conduction_band_eV": null}]}, "structure": {"cell": {"a": 5.69, "c": 11.417}, "sites": [["Cu", "4d", 0, 0.5, 0.25], ["Zn", "2a", 0, 0, 0], ["Sn", "2b", 0, 0, 0.5], ["Se", "8i", 0.2411, 0.2411, 0.1342]], "relaxed_in": "r²SCAN", "starting_structure": "a calculated one from the Materials Project"}, "ground_state": {"method": "r²SCAN", "program": "our DFT code", "energy_above_hull_meV_per_atom": 9, "magnetic_order": "none"}, "notes_on_the_results": {"notes": ["VASP then ran HSE06 on three of the defect's structures and on the perfect cell, with the atoms held. Those are the states that were stable in r²SCAN or might become so, and the hybrid hasn't tested any other charge. The valence-band top is the perfect cell's highest level, moved by HSE06's own step from its k-point to the true top, and the gap of 0.6 eV is HSE06's by our DFT code. The step from the perfect cell's highest filled level to the valence-band top is 0.39 eV, by two HSE06 runs in our DFT code on r²SCAN's structures: the perfect supercell at its one k-point, and the crystal's own cell on a k-mesh. Having only one k-point shifts that level, usually downwards through the exact exchange, and counting the step from it cancels that error.", "A carrier that is widely spread in r²SCAN isn't shown to be localised in the hybrid. In so small a cell its exchange with itself and the size correction then make its level too deep, so that isn't settled. In our tests such acceptors came out 0.15 to 0.35 eV deeper than measured.", "As the Fermi level rises through the gap, the defect's charge goes from 0 to −1, then −2. (0/−1) isn't settled: at a charge of 0, a further hole may well be held like the one before it, but this method can't show by how much. (−1/−2) isn't settled, and came out 0.42 eV above the valence-band top and 0.18 eV below the conduction-band bottom. It isn't known whether the defect can turn positive.", "Counting from the valence-band top, the study from r²SCAN's energies, in the same gap, has (0/−1) not settled; (−1/−2) at 0.24 eV. Not all of that study's levels are settled.", "At a charge of −2, it has 4 Se at 2.47 Å, where Sn had 4 Se at 2.59 Å. At a charge of −1, with one unpaired electron and 70% of the atoms' spin on four Cu and four Se, it has 4 Se at 2.47 Å, where Sn had 4 Se at 2.59 Å.", "That near the conduction-band bottom, and at so high a charge, (−1/−2) may not lie in the gap at all, given the error of the correction for the cell's size.", "These further numbers aren't settled. By HSE06's own states, at 0, −1 and −2, (0/−1) lies 0.07 eV inside the valence band. The energy of so spread a hole depends on the cell. At its one k-point, the perfect crystal's highest filled level lies 0.39 eV below the valence-band top, and the hole gains up to 0.12 eV by exchange with itself.", "Another form of this crystal is 4 meV per atom lower, so this one may be unstable to a distortion that this supercell can't hold."]}, "run_times": {"this_property": ["Our DFT code, r²SCAN single point (8 atoms, 75 k-points): 9 s on 4 vCPUs (AMD EPYC).", "Our DFT code, HSE06 single point with band energies, 2 runs (8 atoms, 75 k-points): 49 s (bands at 2 k-points) and 58 s (bands at 3 k-points) on 16 vCPUs (AMD EPYC).", "Our DFT code, HSE06 single point (8 atoms, 75 k-points): 31 s on 16 vCPUs (AMD EPYC).", "Our DFT code, r²SCAN single point with band energies (8 atoms, 5×5×5 k-mesh, bands at 4 k-points): 9 s on 4 vCPUs (AMD EPYC).", "Our DFT code, r²SCAN DFPT permittivity and Born charges with their ground state, stopped by an error (8 atoms, 75 k-points): 20 s on 16 vCPUs (AMD EPYC).", "Our DFT code, HSE06 DFPT permittivity and Born charges with their ground state (8 atoms, 75 k-points): 19 min on 32 vCPUs (AMD EPYC).", "Our DFT code, r²SCAN DFPT Γ-point phonons with their ground state (8 atoms, 75 k-points): 11 min on 16 vCPUs (AMD EPYC).", "pydefect, finite-size charge corrections, 7 runs: 2 to 3 s each on 4 vCPUs, summing to 15 s.", "Our DFT code, HSE06 single point of the perfect supercell for the step to the valence-band top (48 atoms, 1 k-point): 78 s on 16 vCPUs (Intel Xeon).", "Our DFT code, HSE06 single point with band edges for the step to the valence-band top (8 atoms, 125 k-points): 83 s on 16 vCPUs (Intel Xeon).", "Its runs, timed or not, include those on the perfect crystal, and the semilocal search for the defect's structures."]}}